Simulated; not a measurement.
{"formula": "Mg2PdGa", "space_group": "P6_3/mmc", "property": "orbital make-up of the electronic states", "method": {"name": "r²SCAN, with Löwdin's projections of the states", "program": "our DFT code", "known_error": "In our tests on 61 crystals, our DFT code and VASP agreed within 0.05 eV on a centre and 1 point on a share nine times in ten, but another choice of orbitals often changes a share by 10 to 60% of itself, and typically moves a centre by 0.1 eV, or by 0.3 for an early metal's d and 0.7 for a metal's p."}, "notes": ["Our DFT code projects the states on free atoms' orbitals, made orthogonal by Löwdin's method, and our own script averages over energy, so counts and shares are approximate.", "A shell's centre is the mean energy of the middle 80% of its filled states, over all its element's atoms, and its marks are the means around their 10% and 90% points. Its count includes its share of the bonds, so a formally empty shell has one too.", "Energies are from the Fermi level, and states are counted down to −12 eV, or −17 for Ga 4s and Ga 4p. A shell may have gaps between its marks, so its centre is a mean and needn't be a level. Weight in a distant band can pull a mark far out, and the centre too.", "Densities of states are of both spins, and are converged to about 5%, except beside narrow peaks and in dips. Those at the Fermi level are averaged over about 0.1 eV, so beside a steep edge they take in its tail.", "The rest of the states lies in shells that aren't named, such as most elements' outer s, or in no orbital, as between the atoms. Most metals' empty p shells aren't projected on, so their neighbours' counts and shares take in part of that weight."], "structure": {"cell": {"a": 4.371, "c": 8.682}, "sites": [["Mg", "4f", "1/3", "2/3", 0.584], ["Pd", "2c", "1/3", "2/3", 0.25], ["Ga", "2b", 0, 0, 0.25]], "relaxed_in": "r²SCAN", "starting_structure": "a calculated one from the Open Quantum Materials Database"}, "values": {"filled_shells": {"Pd 4d": {"electrons_per_atom": 9.4, "centre_eV": -3.6, "lower_mark_eV": -4.6, "upper_mark_eV": -2.5}, "Ga 4s": {"electrons_per_atom": 1.5, "centre_eV": -6.44, "lower_mark_eV": -8.3, "upper_mark_eV": -1.7}, "Ga 4p": {"electrons_per_atom": 3.0, "centre_eV": -2.65, "lower_mark_eV": -5.2, "upper_mark_eV": -0.4}}, "states_at_the_fermi_level_per_eV_per_atom": 0.27, "mean_states_per_eV_per_atom_in_ranges_from_the_fermi_level": {"−1.5 to 0 eV": 0.4, "−0.3 to 0 eV": 0.35, "0 to 0.3 eV": 0.24, "0 to 1.5 eV": 0.21}, "shares_at_the_fermi_level_percent": {"Ga 4p": 55, "Pd 4d": 11, "Ga 4s": 4, "the rest": 30}, "states_at_the_fermi_level_per_eV_per_atom_of_its_element": {"Pd 4d": 0.12, "Ga 4s": 0.047, "Ga 4p": 0.6}}, "ground_state": {"method": "r²SCAN", "program": "our DFT code", "energy_above_hull_meV_per_atom": 0, "magnetic_order": "none"}, "notes_on_the_results": {"notes": ["Within 1.5 eV of the Fermi level the density of states, per eV and atom and averaged over about 0.1 eV, is highest (0.49) at −0.60 eV. Within 1.5 eV of the Fermi level it is lowest (0.16) at +0.70 eV."]}, "run_times": {"this_property": ["Our DFT code, r²SCAN single point with density of states (8 atoms, 324 k-points, 2,312-point k-mesh for the density of states): 44 s on 4 vCPUs (AMD EPYC)."]}}